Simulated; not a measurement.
{"formula": "CdGaAsS", "space_group": "R3m", "property": "point defect", "of": {"defect": "F on S's site"}, "method": {"name": "HSE06 supercell at one k-point, with the atoms held where r²SCAN left them after a search in PBEsol, and corrected for its size", "program": "VASP 6.6.1, with our DFT code for the band gap and the permittivities, and pydefect 0.10.1 for the correction"}, "notes": ["Charges from +1 to −3 were calculated, in a supercell of 48 atoms whose images lie 10.8 Å apart. There, at one mean-value k-point, away from Γ, VASP relaxed 21 defect structures with PBEsol, and then, with r²SCAN, the best at each charge that the defect held. A relaxation stops, often at its first step in the second functional, once it is predicted to gain under 4 meV more in the first or 8 meV in the second, and that gain is counted. One that runs out of steps may have up to 50 meV left. The size correction (after Kumagai and Oba) uses a static permittivity of 11.3 to 11.7 by axis.", "Only the nearest neighbours are listed, so longer bonds may be left out.", "A shallow level's depth isn't the hybrid's own, since the model takes its mass and permittivity from the study in r²SCAN."], "values": {"host_band_gap_eV": 1.39, "stable_charges": [1, 0], "transition_levels": [{"charges": "+1/0", "above_valence_band_eV": 1.39, "below_conduction_band_eV": 0.0, "kind": "shallow donor"}]}, "structure": {"cell": {"a": 4.05, "c": 20.212}, "sites": [["Cd", "3a", 0, 0, 0], ["Ga", "3a", 0, 0, 0.4996], ["As", "3a", 0, 0, 0.8709], ["S", "3a", 0, 0, 0.3844]], "relaxed_in": "r²SCAN", "starting_structure": "a calculated one, made by putting other elements into a structure from the Materials Project or the Crystallography Open Database and relaxing it with the learned potential PET-OMat"}, "ground_state": {"method": "r²SCAN", "program": "our DFT code", "energy_above_hull_meV_per_atom": 12, "magnetic_order": "none"}, "notes_on_the_results": {"notes": ["VASP then ran HSE06 on three of the defect's structures and on the perfect cell, with the atoms held. Those are the states that were stable in r²SCAN or might become so, and the hybrid hasn't tested any other charge. The valence-band top is the perfect cell's highest level, moved by r²SCAN's step from its k-point to the true top, and the gap of 1.4 eV is HSE06's by our DFT code.", "As the Fermi level rises through the gap, the defect's charge goes from +1 to 0. (+1/0) is shallow: no deeper state of its electron was found, and a hydrogen-like model with a calculated band mass of 0.094 free-electron masses binds it by under 0.01 eV. No negative state was found to be stable in the gap (though the crossing (+1/−1) lies only 0.02 eV inside the conduction band).", "Counting from the valence-band top, the study from r²SCAN's energies, in the same gap, has (+1/−1) at 1.24 eV.", "At a charge of +1, it has 1 Ga at 1.98 Å and 2 Cd at 2.61 Å, where S had 1 Ga at 2.33 Å and 3 Cd at 2.56 Å (of which 1 Cd is now 3.27 Å away), and lies 0.4 Å off the site.", "The remaining notes are on the crystal's structure and ground state.", "At its size, the gap in r²SCAN is typically 20 to 40% too narrow, by our tests, and can be under half the real one."], "on_the_method": {"known_error": "Twenty donors' levels were 0.13 eV from measured ones on average, but the eight deeper than 0.1 eV were 0.3 off and the worst 1.2."}}, "run_times": {"this_property": ["Our DFT code, r²SCAN single point (4 atoms, 108 k-points): 4 s on 4 vCPUs (AMD EPYC 9R45).", "Our DFT code, HSE06 single point with band energies (4 atoms, 196 k-points, bands at 2 k-points): 58 s on 16 vCPUs (Intel Xeon).", "Our DFT code, r²SCAN single point with band energies (4 atoms, 196 k-points, bands at 4 k-points): 4 s on 4 vCPUs (AMD EPYC).", "Our DFT code, r²SCAN DFPT Γ-point phonons, permittivity and Born charges with their ground state (4 atoms, 256 k-points, further k-points of its own for the field's response): 25 s on 16 vCPUs (AMD EPYC).", "pydefect, finite-size charge corrections, 23 runs: 1 to 4 s each on 4 vCPUs, summing to 49 s.", "Its runs, timed or not, include those on the perfect crystal, and the semilocal search for the defect's structures."]}}